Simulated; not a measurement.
{"material": "amorphous Ba₀.₇Sc₀.₃O₁.₁₅ on GaAs", "family": "amorphous insulators on silicon, germanium and other cubic channels", "design": {"channel": "GaAs", "host": "Ba", "guest": "Sc", "share": 0.3, "nitrogen": 0}, "what": "band alignment of amorphous Ba₀.₇Sc₀.₃O₁.₁₅ and GaAs(001), as the mean of 10 stacks", "method": "A stack is periodic, with two abrupt interfaces on GaAs(001), and has no native oxide, interlayer or hydrogen. No fixed charge is added. Both of the channel's faces end in Ga. The insulator has just enough extra anions to take the electrons of the faces' cut bonds. The insulator was melted and quenched between the faces by the learned potential PET-MAD, with every mass set to 25 u, under restraints that keep the channel whole, its back bonds free of anions, the anions apart and the film unpolarised. Then r²SCAN relaxed it for up to about eight steps at one k-point, with the channel's inner planes held, and lined up the two sides by the potentials at their atoms. The insulator's edges are medians over 6 cells of the glass alone, which PET-MAD quenched and r²SCAN relaxed. They are from PBE0 with 1/ε∞ of exact exchange, in one snapshot of PET-MAD's zero-point and 300 K vibrations. The channel's edges are HSE06's at r²SCAN's lattice, with the valence edge raised as spin–orbit coupling raises r²SCAN's. The code is our DFT code, but for the channel's lattice and spin–orbit shift and the glass's ε∞, which are VASP's. VASP is version 6.6.1, in our patched build r9 for the channel, and our patched build r10 for the permittivity. Stacks and cells of the glass are tested by their structures, with limits of our own, and those that fail are left out of the means. A stack fails if no chain of bonds leads through its insulator, if it holds a molecule of N₂, or if it partly crystallised. A cell of the glass fails for either of the last two reasons, and also counts as partly crystallised if neighbouring cations' bond-order vectors q₆ overlap by over 0.5 on average. One with a bond between two anions is also run in r²SCAN on 2×2×2 k-points, and fails unless it has a gap of at least 0.5 eV there. Any that fail several tests are counted under only one. The method's own check against measurements was made without these tests. PET-MAD gives forces in two ways, as the gradient of its energy and by a quicker direct prediction, which needn't agree with it. The glass alone was quenched with the gradient. The stacks, and the glasses in the method's own check against measurements, were quenched with the direct forces. On average, the middles of the stacks' films are 84% as dense as the glass. The optical permittivity is from r²SCAN in VASP.", "check_against_measurements": {"summary": "This method failed its check, against internal photoemission from one group on 12 channels and photoemission from seven groups on silicon. Between channels, a change in the insulator's conduction edge over the channel's valence edge was 0.68 eV off (root mean square), where 0.5 was allowed and predicting no change gives 0.70. A change of insulator was 0.69 eV off for electrons, against 0.64, and 0.87 for holes, against 0.92. Without silica, both were about twice as far off as predicting no change. Against internal photoemission, the conduction edges of insulators other than silica lay 0.5 eV too low on silicon, on average, and 0.5 eV too high on germanium. Barriers for holes were 0.7 eV too high on average, and Al₂O₃'s and HfO₂'s on silicon 0.9 to 2.3 eV too high. Nine of the alloy channels weren't compared, SiGe among them. The channel's gap, which the barrier for electrons subtracts, is unchecked, as are the density, the permittivity and the bonds.", "properties": {}}, "caveats": ["The potential feels no long-range field, and it sets where the ions near the interface end up, and so the interface's dipole. Melting eight pairs again in r²SCAN moved their mean barriers by up to 0.7 eV, and the standard errors leave that out.", "A stack has a gap if r²SCAN gives it over 0.3 eV at its one k-point. The others are averaged in, and the mean is unsound if they are the majority.", "By our own rule, a cell is partly crystallised if its cations' strongest Bragg peak is over half a perfect crystal's. Glassy ones have 0.15 to 0.4 of it, and some lie between.", "The hybrid's gaps of these glasses can miss those of real films by about 2 eV either way. Silica's is 9.9 eV against a measured 8.9 (Afanas'ev and Stesmans, 2000)."], "percent_of_stacks_with_a_gap": 90.0, "channel_gap_ev": 1.231, "values": {"electron_barrier_ev": 1.548, "hole_barrier_ev": 1.833, "insulator_gap_ev": 4.613, "density_g_cm3": 4.74, "optical_permittivity": 3.518}, "standard_errors_of_sampling": {"electron_barrier_ev": 0.19, "hole_barrier_ev": 0.105, "insulator_gap_ev": 0.189, "density_g_cm3": 0.024, "optical_permittivity": 0.02}, "standard_deviation_between_stacks_ev": 0.268, "with_the_glass_edges_from": {"r2scan": {"electron_barrier_ev": 0.97, "hole_barrier_ev": 0.775}, "hse06": {"electron_barrier_ev": 1.184, "hole_barrier_ev": 1.437}, "dielectric_dependent_pbe0_at_rest": {"electron_barrier_ev": 1.616, "hole_barrier_ev": 2.022}}, "tests_of_the_structures": {"stacks": {"calculated": 10, "passed": 10}, "cells_of_the_glass": {"calculated": 6, "passed": 6}}, "definitions": "The barrier for holes is the channel's valence edge less the insulator's, and that for electrons is the insulator's conduction edge less the channel's. By our own rule, the glass's valence edge passes over one filled level for every 20 anions, which in oxides usually puts it 0.2 to 0.7 eV under the highest, and with nitrogen can put it further. Its conduction edge passes over up to as many empty levels that are spread over fewer than ten atoms.", "run_times": ["r²SCAN and HSE06 on the channel's crystal in our DFT code (8 atoms): 46 s on 16 vCPUs (Intel Xeon).", "melt and quench of the insulator on the channel with PET-MAD, 10 runs (216 atoms): 477 to 1,431 s each on 16 vCPUs (AMD EPYC, Intel Xeon).", "r²SCAN relaxation of the stack in our DFT code, 10 runs (216 atoms): 334 to 877 s each on 16 vCPUs (AMD EPYC, Intel Xeon).", "melt, quench and vibrations of the glass with PET-MAD, on its energy's gradient, 6 runs (99 atoms): 2,671 to 3,011 s each on 4 vCPUs (AMD EPYC).", "r²SCAN relaxation of the glass in our DFT code, 6 runs (99 atoms): 139 to 672 s each on 16 vCPUs (AMD EPYC, Intel Xeon).", "levels of the glass in our DFT code, once with HSE06 and twice with dielectric-dependent PBE0, 6 runs (99 atoms): 360 to 432 s each on 16 vCPUs (AMD EPYC)."]}